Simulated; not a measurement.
{"formula": "Sc3CuAl3", "space_group": "Imm2", "property": "electric field gradients and quadrupole couplings", "method": {"name": "r²SCAN", "program": "dft", "known_error": "In our tests on 74 crystals, none a known magnet or with a U, 83 quadrupole couplings lay typically 10% from the measured ones, but small ones can be far off, and in four salts with nearly degenerate d orbitals Fe's Mössbauer splittings were mostly 1.6 to 3 times too large."}, "notes": ["The gradients are for atoms at rest. Vzz is the tensor's principal value of largest size. A coupling is the size of eQVzz/h, for the isotope's tabulated quadrupole moment Q (Stone, IAEA, INDC(NDS)-0833, 2021). A site's number counts its element's sites in the structure's order.", "The gradients are those of the magnetic state, whose order, uneven filling of the orbitals or slight distortion can give a site a gradient or an asymmetry that the structure's symmetry forbids. Where it makes a site's atoms differ, the largest is given. An NQR line leaves out the hyperfine field of that order, which would split it."], "caution": "Some of these results are doubtful; see the notes after them.", "values": {"sites": {"Sc1": {"Vzz_1e21_V_per_m2": -2.16, "asymmetry": 0.61, "isotope": "45Sc", "quadrupole_coupling_size_MHz": 11.5, "highest_NQR_line_MHz": 2.37}, "Sc2": {"Vzz_1e21_V_per_m2": -1.9, "asymmetry": 0.97, "isotope": "45Sc", "quadrupole_coupling_size_MHz": 10.1, "highest_NQR_line_MHz": 1.95}, "Sc3": {"Vzz_1e21_V_per_m2": -2.43, "asymmetry": 0.11, "isotope": "45Sc", "quadrupole_coupling_size_MHz": 12.9, "highest_NQR_line_MHz": 2.77}, "Cu": {"Vzz_1e21_V_per_m2": 4.52, "asymmetry": 0.01, "Vzz_axis": "along a", "isotope": "63Cu", "quadrupole_coupling_size_MHz": 24.1, "highest_NQR_line_MHz": 12.0}, "Al1": {"Vzz_1e21_V_per_m2": 3.3, "asymmetry": 0.41, "isotope": "27Al", "quadrupole_coupling_size_MHz": 11.7, "highest_NQR_line_MHz": 3.4}, "Al2": {"Vzz_1e21_V_per_m2": 2.56, "asymmetry": 0.06, "isotope": "27Al", "quadrupole_coupling_size_MHz": 9.07, "highest_NQR_line_MHz": 2.72}, "Al3": {"Vzz_1e21_V_per_m2": 2.3, "asymmetry": 0.59, "isotope": "27Al", "quadrupole_coupling_size_MHz": 8.17, "highest_NQR_line_MHz": 2.31}}}, "structure": {"cell": {"a": 3.286, "b": 4.343, "c": 18.396}, "sites": [["Sc", "2a", 0, 0, 0], ["Sc", "2a", 0, 0, 0.3932], ["Sc", "2b", 0, 0.5, 0.1924], ["Cu", "2b", 0, 0.5, 0.6246], ["Al", "2a", 0, 0, 0.5563], ["Al", "2a", 0, 0, 0.8357], ["Al", "2b", 0, 0.5, 0.7568]], "relaxed_in": "r²SCAN", "starting_structure": "a calculated one from the Alexandria database"}, "ground_state": {"method": "r²SCAN", "program": "dft", "energy_above_hull_meV_per_atom": 60, "magnetic_order": "ferromagnetic", "kind_of_order_is_decided_in_this_method": false}, "notes_on_the_results": {"notes": ["By Löwdin's projections, Cu's d orbitals hold 9.70 electrons, and dxy + dx²−y² − (dxz + dyz)/2 − dz² is −0.05, with z along the axis of Vzz. These counts move charge from anions to cations, so they compare only between sites with like neighbours, and to about 0.03 electron. A positive imbalance makes Vzz more positive, but uneven p orbitals, which aren't counted, often outweigh it.", "At Sc1, Sc2, Sc3, Al1, Al2 and Al3, a coarser mesh of k-points may change the gradient by up to a quarter, or by 0.04 × 10²¹ V/m² where it is small.", "Where the asymmetry is near 1, Vzz's sign and axis say little.", "The remaining notes are on the crystal's structure and ground state.", "The magnetic order is undecided, since the lowest states are too close to rank with confidence. DFT often gives a metal weak moments that the real one lacks, so this one's may not be real."]}, "run_times": {"this_property": ["r²SCAN single point with electric field gradients, 2 runs (7 atoms, spin-polarised): 55 s (1,620 k-points) and 57 s (3,125 k-points) on 16 vCPUs (AMD EPYC).", "r²SCAN single point (7 atoms, 720 k-points, spin-polarised): 48 s on 16 vCPUs (AMD EPYC).", "Together these used 43 vCPU-minutes."]}}